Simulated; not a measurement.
{"molecule": "SiF(OH)2", "what": "The cross section and rate for the ionisation of fluorodihydroxosilicon by electrons, with its polarisability, in the gas", "formula": "H2FO2Si", "ligands": {"OH": "hydroxo"}, "about": "Each species is calculated as one molecule in vacuum, in its lowest form found. Molecules are chosen to fill series, and some have never been made.", "series": ["The ions of MF(OH)2, in the gas", "The ions of Si(OH)2X, in the gas", "The ions of SiFX2, in the gas", "The ions of SiFₙ(OH)2, in the gas", "The ions of SiF₃₋ₙ(OH)ₙ, in the gas", "The ions of SiF(OH)ₙ, in the gas"], "method": {"structure": "The lowest form found of the neutral, a doublet, from starts that the learned potential OrbMol-v2 proposed. It was relaxed in ωB97X-D3(BJ), in PySCF.", "cross_section": "The binary-encounter-Bethe (BEB) model of Kim and Rudd (Phys. Rev. A 50, 3954), a formula with no fitted constant, on the binding and kinetic energies of Hartree–Fock orbitals from PySCF 2.15.1. Those are in def2-TZVP. The level with the largest share (96%) of the orbital that ωB97X-D3(BJ)'s ion lacks is moved to ωB97M-V's vertical ionisation energy, as is any that lies above that, and the others keep Hartree–Fock's energies, which are often too deep. The rates depend strongly on those levels, so they're rougher than the peak. It's the total over all the ions that a collision gives, but leaves out excitation followed by autoionisation. Orbitals of like energies are listed together. Atoms beyond Ne have that basis uncontracted, and SBKJC core potentials, after Huo and Kim (Chem. Phys. Lett. 319, 576). Ionisation from those cores is left out.", "on_G₀W₀'s_levels": "The same sum, on ωB97X-D3(BJ)'s orbitals in that basis, with their binding energies from PySCF's G₀W₀ (density-fitted, by analytic continuation), and with no level moved. Each estimates a band of the photoelectron spectrum, without spin–orbit coupling, though beyond about 20 eV a real band often breaks up into satellites. Levels that DFT puts deeper than 40 eV only keep DFT's energies, and are marked so. A level's make-up is Löwdin's, in the free atoms' orbitals. Each spin has levels of its own, which only roughly stand for the ion's multiplets.", "dipole_and_polarisability": "ωB97M-V without its VV10 term, in PySCF, with all electrons in x2c-TZVPPall and diffuse functions. The polarisability is the electronic part alone, from the dipole in small static fields."}, "checks_against_measurements": ["On 13 measured peak cross sections of main-group molecules (etchants, CO2 and halides of Si, Ga, Ge and Sn), BEB on Hartree–Fock's levels is off by a mean of 1.54 Å² (20.6%), and it misses the limits that were set beforehand (20% in values, 50% in their differences, and 85% of those with the right sign). Its mean signed error is -9.8%, and its largest is 3.71 Å². Its differences between related molecules are 38% off, and 10 of the 11 that are clearly not zero have the right sign. On those 13, BEB on G₀W₀'s levels is off by 22.7%, and misses the limits too. On 7 more (alcohols, oxides of nitrogen and C2H2), which are too few to judge, the two are off by 12.5% and 20.6%, or 16.1% and 19.5% with a rough value for SiMe4.", "The rates, and the cross sections away from the peak, aren't checked.", "On 240 measured photoelectron bands up to 20 eV, of 50 small closed-shell molecules with no metal (matched in order), G₀W₀ is off by a mean of 0.24 eV (1.6%) and at most 1.0 eV, which passes the limit of 3% that was set beforehand. On 58 measured first bands of closed shells, many with heavy atoms, G₀W₀ is off by a mean of 0.15 eV (1.3%) and at most 0.5 eV, which passes the limit of 3% that was set beforehand. Radicals' aren't checked.", "On 16 measured polarisabilities (of hydrides, halides, three metallocenes and OsO4), ωB97M-V is off by a mean of 0.31 Å³ (3.6%), which passes the limit of 6% that was set beforehand, as do its trends. It had no case like this one, so this counts as unchecked."], "vertical_ionisation_energy_eV": {"ωB97M-V": 8.82, "PBE0-D3(BJ)": 9.04, "r²SCAN-D4": 8.98, "B2GP-PLYP-D3(BJ)": 8.95, "CCSD(T)": 8.95}, "Hartree–Fock_orbitals_[binding_eV,kinetic_eV,electrons]": [[10.0, 31.9, 1, "moved to the ionisation energy"], [14.4, 59.1, 1], [14.8, 60.6, 3], [15.6, 58.7, 2], [15.9, 59.7, 1], [16.5, 58.8, 1], [17.8, 78.1, 3], [18.3, 75.5, 1], [19.0, 69.6, 1], [19.5, 67.7, 1], [19.9, 53.3, 2], [21.6, 51.6, 2], [36.9, 71.9, 3], [37.5, 70.1, 1], [43.2, 102.2, 2], [559.9, 794.4, 4], [715.3, 1013.4, 2]], "BEB_cross_section_Å²": {"10 eV": 0.106, "12 eV": 0.287, "15 eV": 0.538, "20 eV": 1.51, "30 eV": 3.64, "50 eV": 5.76, "70 eV": 6.54, "100 eV": 6.76, "200 eV": 5.87, "500 eV": 3.71, "1000 eV": 2.32}, "its_peak": {"eV": 96, "Å²": 6.77}, "BEB_rate_coefficient_for_Maxwellian_electrons_m³_per_s": {"kT = 2 eV": {"value": 1.4e-16, "with_the_methods'_highest_and_lowest_ionisation_energies": [1.2e-16, 1.4e-16]}, "kT = 3 eV": {"value": 9.7e-16, "with_the_methods'_highest_and_lowest_ionisation_energies": [9e-16, 9.7e-16]}, "kT = 5 eV": {"value": 6.2e-15, "with_the_methods'_highest_and_lowest_ionisation_energies": [6e-15, 6.2e-15]}, "kT = 10 eV": {"value": 3.6e-14, "with_the_methods'_highest_and_lowest_ionisation_energies": [3.6e-14, 3.6e-14]}}, "on_G₀W₀'s_levels": {"G₀W₀_levels_[binding_eV,kinetic_eV,electrons,make-up]": [[9.2, 35.8, 1, "34% Si 3s, 30% Si 3p"], [13.0, 60.7, 1, "96% O 2p"], [13.3, 62.7, 3, "89% O 2p"], [14.3, 61.7, 3, "81% O 2p"], [14.9, 66.2, 1, "56% O 2p, 30% F 2p"], [15.9, 76.2, 3, "79% F 2p"], [16.2, 69.8, 1, "73% F 2p"], [17.6, 72.7, 2, "66% F 2p"], [18.6, 52.7, 2, "69% O 2p"], [20.0, 48.3, 2, "56% O 2p"], [32.0, 72.6, 3, "73% O 2s"], [32.5, 70.5, 1, "70% O 2s"], [37.2, 102.2, 2, "86% F 2s"], [523.5, 793.8, 4, "100% O 1s", "DFT's"], [673.6, 1012.9, 2, "100% F 1s", "DFT's"]], "BEB_cross_section_Å²": {"10 eV": 0.0635, "12 eV": 0.22, "15 eV": 0.624, "20 eV": 1.96, "30 eV": 4.36, "50 eV": 6.7, "70 eV": 7.51, "100 eV": 7.7, "200 eV": 6.61, "500 eV": 4.14, "1000 eV": 2.58}, "its_peak": {"eV": 92, "Å²": 7.71}, "BEB_rate_coefficient_for_Maxwellian_electrons_m³_per_s": {"kT = 2 eV": 1.3e-16, "kT = 3 eV": 1e-15, "kT = 5 eV": 7.4e-15, "kT = 10 eV": 4.3e-14}, "agreement": "Its first level, at 9.16 eV, is 4% above ωB97M-V's vertical ionisation energy. Its peak is 14% above that on Hartree–Fock's levels, and its rate at kT = 3 eV is 7% above theirs."}, "in_ωB97M-V": {"dipole_moment_D": 2.54, "mean_polarisability_Å³": 5.6}, "atoms_in_ωB97X-D3(BJ)_Å": "Si 0.000 0.000 0.000; F 0.356 -1.442 0.596; O 1.299 0.669 -0.754; H 1.574 0.293 -1.594; O -0.364 0.931 1.294; H -0.378 1.882 1.161", "run_times": ["ωB97X-D3(BJ) relaxations of a neutral species, with its vibrations, and its single points in four functionals and with spin–orbit coupling, and its ions at that structure, its Hartree–Fock orbitals and its dipole in small fields, in PySCF (6 atoms): 237 s on 4 vCPUs (AMD EPYC).", "ωB97X-D3(BJ) single points of a neutral and its cation, with the neutral's Hartree–Fock orbitals and G0W0 levels, in PySCF (6 atoms): 28 s on 4 vCPUs (Intel Xeon)."]}